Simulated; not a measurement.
{"formula": "ErRh3Si2", "space_group": "Imma", "property": "surface energy and work function", "of": {"face": "(0 1 1)", "terminations": ["Er, with 2 Rh at 0.24 Å beneath it as cut", "Si, with Si at 0.54 Å and 4 Rh at 1.09 Å beneath it as cut"]}, "method": {"name": "r²SCAN on a slab", "program": "our DFT code", "known_error": "In our r²SCAN tests, work functions were 0.2 eV too low on average and up to 0.7 (37 faces of 16 crystals), and five elements' mean surface energies within 21% of measurement; compounds' are untested."}, "notes": ["The surface stress is rough: in our test on one face of a metal, it went from 0.8 to 1.9 N/m with the mesh and the thickness.", "The slab's two sides differ, so its energy and stress are their means, and any pair of numbers is in the order of the terminations.", "The slab is bare and stoichiometric. A learned potential (PET-OMat) chose its cut and starting positions, from which r²SCAN relaxed it, with its middle held. A reconstruction may have been missed, and no other thickness was tried.", "The remaining notes are on the crystal's structure and ground state.", "Er is calculated as trivalent, with its 4f electrons held in the core, so their moment and levels are left out. Its PAW file is pslibrary's, regenerated with an added f projector that was set by agreement with VASP."], "caution": "The crystal's structure or ground state is in some doubt; see the notes after the results.", "structure": {"cell": {"a": 7.124, "b": 9.522, "c": 5.503}, "sites": [["Er", "4e", 0, 0.25, 0.7006], ["Rh", "4c", 0.25, 0.25, 0.25], ["Rh", "8f", 0.2861, 0, 0], ["Si", "8h", 0, 0.078, 0.193]], "relaxed_in": "r²SCAN", "starting_structure": "a calculated one from the Materials Project", "slab": {"atoms": 36, "thickness_A": 14.3, "surface_cell": {"a": 6.55, "b": 6.55, "gamma": 114.1}}}, "values": {"mean_surface_energy_J_per_m2": 2.1, "work_function_eV": [4.05, 4.89], "mean_tensile_surface_stress_averaged_over_directions_N_per_m": 1.5, "outer_atoms_move_out_from_slab_middle_A": [{"Er": -0.39}, {"Si": -0.47}]}, "ground_state": {"method": "r²SCAN", "program": "our DFT code", "energy_above_hull_meV_per_atom": 0, "magnetic_order_without_4f_moments": "none"}, "notes_on_the_results": {"notes": ["The cut breaks 20.4 Er–Rh (3.03 to 3.54 Å), 15.3 Er–Si (3.17 to 3.24 Å), 10.2 Rh–Rh (2.76 to 2.80 Å), 10.2 Rh–Si (2.39 to 2.42 Å) and 2.6 Si–Si (2.59 Å) bonds per nm², for the two new faces together.", "Another cut of this face gives 2.1 J/m².", "The remaining notes are on the crystal's structure and ground state.", "Learned potentials relaxed some other structures of this formula and put them higher, and DFT didn't calculate them, so one may still be lower."]}, "run_times": {"this_property": ["The learned potential PET-OMat, first guess at the structure, which DFT may not use (12 atoms): 11 s on 4 vCPUs (Intel Xeon).", "The learned potential PET-OMat, screening and relaxations of candidate slabs, 3 runs (at most 112 atoms): from 54 s (1 face) to 4.2 min (12 faces) on 16 vCPUs (Intel Xeon), summing to 6.1 min.", "Our DFT code, r²SCAN relaxation in a fixed cell, 7 runs (cell with vacuum): from 61 s (36 atoms, 36 k-points, 6 steps) to 3.5 min (48 atoms, 28 k-points, 8 steps) on 16 vCPUs (AMD EPYC), summing to 13 min.", "Our DFT code, r²SCAN single point, 14 runs: from 21 s (12 atoms, 1,215 k-points) to 3.1 min (72 atoms, 45 k-points, cell with vacuum) on 16 vCPUs, summing to 19 min.", "Together these used 10 vCPU-hours.", "These runs were for 7 cuts of its faces together."]}}